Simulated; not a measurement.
{"formula": "Sr2PoBr2", "space_group": "P-3m1", "property": "refractive index and optical absorption", "method": {"name": "r²SCAN+rVV10 by independent particles, moved to HSE06's gap, without excitons, local fields, phonons or spin–orbit coupling", "program": "dft", "known_error": "In our tests on 54 crystals with direct gaps over 1.2 eV, it missed the refractive index measured below the gap by 3% on average, while Abbe numbers were about a quarter too high, and absorption near the edge was often only half the measured."}, "notes": ["If p, d or f levels of Po form a band edge, spin–orbit coupling mixes them, which can shrink the spread between polarisations.", "The onsets share the error of HSE06's gap. We have no test against measurement on compounds of Po or At, and in our tests on 56 of Tl, Pb or Bi, HSE06 without spin–orbit coupling missed the measured gap by 0.5 eV on average, and was usually too wide.", "The remaining notes are on the crystal's structure and ground state.", "Nearly all the compounds of Po from which the hull is built are copies of like elements' compounds, so a missing competing phase is likelier than usual.", "Without spin–orbit coupling, the gap in r²SCAN+rVV10 of a compound of Pb, Bi or Po can be far wider than the real one, as it is in PbTe and Bi₂Te₃.", "With spin–orbit coupling a gap in r²SCAN+rVV10 is usually too narrow, so it needn't be nearer the real one than the gap without."], "caution": "Some of these results are doubtful; see the notes after them.", "values": {"refractive_index_at_long_wavelengths": 2.12, "electronic_permittivity": 4.48, "refractive_index_at_589_nm": 2.23, "refractive_index_at_589_nm_by_polarisation": {"across c": 2.26, "along c": 2.18}, "birefringence_at_long_wavelengths": 0.05, "birefringence_at_589_nm": 0.074, "abbe_number": 13, "onset_of_direct_absorption_at_1_per_μm_eV": 3.34, "onset_above_band_gap_eV": 0.05, "onset_of_direct_absorption_at_10_per_μm_eV": 3.87, "direct_absorption_at_589_nm_per_μm": 0, "efficiency_of_an_ideal_solar_cell_0.5_μm_thick_by_direct_absorption_percent": 1.9}, "structure": {"cell": {"a": 4.938, "c": 8.47}, "sites": [["Sr", "2d", "1/3", "2/3", 0.2304], ["Po", "1a", 0, 0, 0], ["Br", "2d", "1/3", "2/3", 0.6291]], "relaxed_in": "r²SCAN+rVV10", "starting_structure": "a guess, made by putting other elements into another crystal's structure, with its cell estimated from like compounds, by learned potentials and a fit to DFT's volumes"}, "ground_state": {"method": "r²SCAN+rVV10", "program": "dft", "energy_above_hull_meV_per_atom": 25, "magnetic_order": "none"}, "notes_on_the_results": {"notes": ["Every transition is moved up by 0.24 eV, which makes the least direct gap 3.29 eV, as in HSE06. That is also its band gap.", "The transition across r²SCAN+rVV10's least direct gap, at Γ, is allowed: its Kane energy 2|p|²/m is 6.13 eV, as a mean over polarisations (9.2 across c and 0.00 along c). That is summed over the 2 transitions within about 0.03 eV of the lowest.", "Some polarisation reaches 1 per μm at 3.32 eV, and at 3.71 eV all of them do, a spread of 0.39 eV. By axis, it is first reached at 3.32 eV across c and 3.71 eV along c.", "Up to 10 eV, the mean ε₂, smoothed by 0.1 eV, has peaks of 5.6 at 4.6 eV and 8.0 at 6.5 eV.", "Spin–orbit coupling, which is left out, narrows the least direct gap by 0.69 eV, and may move the onsets by as much. The Abbe number would be lower, with the edge so near to blue light. A solar cell's efficiency could be far from this one.", "The remaining notes are on the crystal's structure and ground state.", "The crystal's relaxation moved far from the starting structure.", "The crystal's strongest bonds, judged by their lengths, formed layers before its relaxation, and now form a three-dimensional network."]}, "run_times": {"this_property": ["HSE06 single point with band energies (5 atoms, 36 k-points, bands at 2 k-points): 14 s on 16 vCPUs (Intel Xeon).", "r²SCAN+rVV10 single point with independent-particle optics, 2 runs (5 atoms, 144 k-points): 26 s (1 k-point for the optics, 23 empty bands) and 6.1 min (41 empty bands, k·p interpolation between the k-points) on 4 vCPUs (Intel Xeon).", "Together these used 30 vCPU-minutes."]}}